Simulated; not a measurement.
{"formula": "TiIr2Pd", "space_group": "P4/mmm", "property": "Bader charges", "method": {"name": "r²SCAN, with Bader's analysis of the density", "program": "our DFT code", "known_error": "In our tests on over 100 crystals, our DFT code's and VASP's mean charges of an element differed by 0.01 e in the median, and by about 0.3 e at most, in perchlorates, where our DFT code's match a calculation with all the electrons."}, "notes": ["A Bader charge is not an oxidation state: in a salt it's usually smaller, and in an alloy it also counts how the atoms share the space.", "Our own script averages the atoms' charges, and gives any maximum of the density on a bond between two like atoms of a non-metal or metalloid to those atoms.", "Electrons between the atoms, as in an electride, count as an atom's unless the density has a maximum there.", "The values leave out spin–orbit coupling."], "values": {"mean_charges_e": {"Ti": 1.63, "Ir": -0.65, "Pd": -0.33}, "mean_basin_volumes_Å3": {"Ti": 8.6, "Ir": 17.2, "Pd": 14.5}}, "structure": {"cell": {"a": 3.892, "c": 3.792}, "sites": [["Ti", "1a", 0, 0, 0], ["Ir", "2e", 0, 0.5, 0.5], ["Pd", "1c", 0.5, 0.5, 0]], "relaxed_in": "r²SCAN", "starting_structure": "a calculated one from the Alexandria database"}, "ground_state": {"method": "r²SCAN", "program": "our DFT code", "energy_above_hull_meV_per_atom": 81, "magnetic_order": "none"}, "run_times": {"this_property": ["Our DFT code, r²SCAN single point with Bader charges (4 atoms, 3,456 k-points): 33 s on 4 vCPUs (Intel Xeon)."]}}